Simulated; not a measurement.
{"material": "amorphous SiO₂/largely crystalline HfO₂ with an oxide layer of 50% Sm and 50% Ti", "family": "dipole layers between amorphous silica and largely crystalline hafnia", "design": {"dopant": "Ti", "codopant": "Sm", "share": 50}, "added_cations_1e14_per_cm2": {"Sm": 3.63, "Ti": 3.63}, "method": "Learned potentials made this structure. NEP89 quenched the two films, and PET-MAD relaxed them, and then, with every mass set to 25 u, melted the middle of the stack at 5000 K, held it at 3200 K for 4.5 ps, cooled it to 1400 K in 9 ps and then to 100 K, and relaxed it. r²SCAN in our DFT code at 500 eV (PAW, Γ point, dipole correction) then relaxed it for up to 12 steps, towards 0.12 eV/Å. Atoms tagged 0 stayed where the potentials put them, and those tagged 2 moved as one body. The undoped stacks' and crystalline oxides' values were calculated beforehand in our DFT code, with the same PAW files. A threshold shift is the vacuum step of a blank, which is the same stack with a layer of HfO₂, less this stack's. The learned potential is poor for open 4f shells, so it melted Y in place of Sm, and only the DFT relaxation tells the two apart. There Sm is trivalent, with its 4f electrons held in the core, so their levels are left out of the gap.", "check_against_measurements": "This method missed its check: for six elements, differences between mean shifts were 0.32 V off, where 0.25 was allowed and predicting no change gives 0.44. That supports a large change's direction, and not its size. The other quantities are unchecked. No measured shift was compared for Sm. Measured with Ti alone, in other stacks: about +0.25 V for 1 nm of its oxide (Maeng et al., Applied Physics Letters 96, 082905, 2010).", "limits": "There is no silicon channel, gate metal or fixed charge, and the layer was put at the interface by hand. The potentials have no explicit long-range electrostatics. PET-MAD's energies favour large dipoles more than r²SCAN's do, so it probably exaggerates differences between layers. The slab's free faces can set its gap. The melt's height is fixed by an assumed volume for each oxide, which the added thickness mostly repeats.", "note": "This is one small glass. Its step scatters from glass to glass by 0.6 to 1.2 V, depending on the layer, so only the mean of many is a prediction. A state's shares are as our DFT code divides it among the atoms, and another division would give other shares.", "caution": "Some of these results are doubtful; see the notes after them.", "zero_of_the_shifts": "The blank only adds HfO₂ to HfO₂, which should shift nothing, yet its vacuum step lies 0.26 ± 0.05 V from that of the stack with no layer, for an unknown cause. So the zero of these shifts is unsure by about that much, and those from the blank were mostly more negative than the measured ones. This layer's mean shift is negative from the blank and positive from the stack with no layer, so the calculation doesn't show which way it moves a threshold.", "threshold_shift_of_all_cells_V": {"mean": -0.202, "standard_error": 0.065, "cells": 126, "mean_from_the_stack_with_no_layer": 0.062}, "r2SCAN": {"vacuum_step_hafnia_less_silica_eV": -1.248, "slab_gap_eV": 3.225, "highest_filled_state_shares": {"O": 0.95, "Si": 0.0, "Hf": 0.05, "Ti": 0.0, "Sm": 0.0}, "lowest_empty_state_shares": {"O": 0.19, "Si": 0.0, "Hf": 0.03, "Ti": 0.77, "Sm": 0.01}, "threshold_shift_V": 0.232, "largest_force_left_eV_per_angstrom": 0.107, "dopants": {"Sm": {"effective_coordination_number": 5.88, "oxygen_bond_angstrom": 2.352, "share_of_its_oxygens_on_Si": 0.45, "share_of_its_oxygens_on_Hf": 0.55}, "Ti": {"effective_coordination_number": 3.91, "oxygen_bond_angstrom": 1.843, "share_of_its_oxygens_on_Si": 0.0, "share_of_its_oxygens_on_Hf": 0.71}}, "Si_O_Si_bridges": 43, "oxygens_on_one_Si": 10, "O_O_bonds": 0}, "structure_from_the_learned_potentials": {"cell_angstrom": [10.5, 10.5, 29.0], "elements": "O Si O O O Si Si Si Si O O Si O O O O Si O O O O O O Si O Si O O O O O Si O O O O Si O O Si O O Si O Si Si O O O Si Si Si Si O Si Si O Si O O O Si Si O O O O O O O O O O Hf O O O Hf Hf Hf O O O Hf O O O O Hf Hf Hf Hf O Hf Hf O O O O O Hf Hf O O O Hf Hf Hf O O O O O O O Hf O O O O O O O Hf O O Hf Hf Hf O O Hf O O O O Hf O O O O O O Hf Ti O O Ti O O O Ti O O O Sm O O O Sm Sm Sm Ti O O O", "tags": "1001110111111100000110001101011101111010101110000101000111010000011100012222111221212111111121221122212122212222111211122112121221112211221122121111111111111111111111", "positions_angstrom": [[4.409, 1.522, 11.587], [4.524, 10.298, 5.75], [1.972, 4.996, 6.296], [3.272, 0.166, 9.538], [9.843, 6.609, 10.416], [5.342, 2.277, 12.698], [3.104, 3.962, 6.866], [10.469, 5.308, 11.229], [6.022, 9.186, 11.137], [4.925, 9.165, 12.28], [4.974, 6.333, 19.289], [1.056, 9.564, 11.53], [2.678, 2.668, 10.061], [7.515, 2.815, 10.095], [4.598, 0.019, 7.388], [3.506, 0.895, 5.086], [0.924, 6.164, 6.761], [7.426, 4.479, 6.143], [9.435, 8.549, 8.46], [4.478, 3.671, 13.049], [6.941, 7.859, 11.007], [1.912, 10.171, 6.691], [0.801, 6.593, 8.33], [9.848, 1.529, 6.094], [9.036, 3.803, 14.302], [6.948, 6.409, 11.632], [3.828, 8.836, 5.526], [7.181, 10.294, 11.538], [4.62, 3.964, 6.199], [2.238, 3.768, 15.05], [3.403, 5.815, 13.641], [0.014, 7.634, 9.33], [3.237, 8.404, 8.044], [6.884, 2.972, 12.524], [3.587, 5.037, 10.907], [5.61, 1.29, 13.926], [3.031, 1.237, 10.693], [7.57, 10.186, 7.343], [8.007, 6.319, 12.843], [2.565, 8.672, 6.57], [9.946, 9.728, 11.892], [9.697, 3.078, 6.501], [8.244, 2.939, 11.537], [5.542, 6.029, 12.343], [4.192, 5.179, 12.37], [2.15, 1.126, 5.97], [9.974, 0.565, 7.407], [9.91, 5.659, 6.377], [6.497, 2.114, 6.73], [2.637, 4.263, 9.826], [7.138, 0.727, 6.16], [8.746, 0.136, 11.285], [8.919, 4.444, 6.849], [8.658, 4.427, 8.467], [4.135, 9.626, 8.673], [7.336, 4.236, 9.341], [5.396, 9.264, 9.617], [2.664, 2.264, 15.63], [6.092, 4.233, 8.345], [1.749, 0.571, 11.449], [2.488, 2.455, 6.865], [8.942, 10.105, 8.225], [6.124, 3.7, 6.802], [1.508, 7.546, 6.087], [8.492, 1.073, 5.315], [7.117, 5.368, 10.434], [8.881, 0.265, 9.686], [1.001, 8.68, 10.128], [3.309, 4.565, 8.331], [6.03, 0.002, 5.214], [0.724, 1.404, 5.237], [1.126, 4.694, 10.225], [3.493, 2.565, 22.096], [5.243, 3.682, 22.377], [10.496, 5.092, 21.895], [5.236, 5.052, 23.846], [3.399, 3.572, 18.474], [5.158, 2.39, 18.1], [7.042, 10.119, 19.781], [6.996, 1.098, 23.486], [6.994, 10.342, 21.904], [1.626, 8.992, 20.287], [1.742, 10.302, 23.858], [6.812, 5.038, 19.626], [6.99, 7.816, 22.087], [5.215, 9.291, 20.337], [1.272, 6.627, 16.313], [2.787, 1.01, 14.689], [5.094, 7.556, 17.542], [3.38, 9.903, 19.692], [3.485, 5.092, 19.806], [4.244, 4.608, 15.201], [3.481, 5.092, 21.895], [8.404, 2.372, 18.52], [8.747, 3.68, 22.38], [8.74, 5.055, 23.847], [4.145, 0.776, 18.475], [5.247, 3.892, 20.251], [8.748, 10.303, 23.856], [5.244, 10.303, 23.86], [5.241, 8.933, 22.387], [1.568, 2.535, 18.784], [3.49, 10.341, 21.903], [6.296, 4.366, 15.016], [10.496, 2.565, 22.097], [3.487, 6.344, 23.48], [1.744, 3.683, 22.383], [0.086, 10.237, 19.699], [10.495, 10.343, 21.899], [10.489, 7.817, 22.09], [5.247, 2.245, 23.906], [1.736, 7.496, 23.91], [8.534, 3.935, 20.078], [4.412, 6.009, 16.492], [10.187, 1.736, 19.3], [3.494, 1.096, 23.486], [6.763, 3.764, 18.111], [9.58, 6.544, 19.103], [1.922, 0.878, 19.794], [1.746, 2.245, 23.914], [5.241, 7.493, 23.908], [0.531, 5.783, 12.651], [6.379, 1.384, 16.688], [6.988, 6.346, 23.476], [1.492, 2.104, 16.777], [6.986, 5.091, 21.891], [7.94, 5.337, 14.524], [8.741, 8.933, 22.383], [10.495, 1.094, 23.487], [0.454, 8.928, 15.286], [8.533, 0.217, 15.317], [7.028, 10.002, 16.581], [6.997, 2.566, 22.093], [8.737, 7.495, 23.907], [1.818, 6.241, 19.556], [6.666, 1.53, 19.405], [1.739, 8.933, 22.384], [3.489, 7.816, 22.096], [8.481, 0.231, 18.138], [1.689, 3.854, 20.347], [1.74, 5.053, 23.857], [8.744, 2.246, 23.913], [8.819, 9.275, 20.287], [10.489, 6.347, 23.48], [8.753, 6.879, 17.547], [8.654, 8.509, 16.684], [8.979, 2.74, 16.677], [0.329, 5.316, 19.775], [3.369, 8.475, 18.077], [8.993, 1.589, 11.988], [9.116, 5.825, 16.074], [1.867, 8.233, 16.736], [0.33, 4.217, 18.248], [1.886, 8.812, 12.676], [4.171, 2.771, 16.182], [1.541, 7.151, 13.954], [5.59, 8.855, 15.805], [9.314, 4.144, 11.46], [2.949, 8.415, 15.343], [0.132, 4.076, 16.046], [7.561, 2.203, 14.939], [4.116, 9.865, 14.126], [9.911, 9.842, 16.304], [6.453, 8.987, 18.224], [7.089, 6.436, 17.962], [0.626, 9.57, 17.769]]}, "structure_after_r2SCAN": {"cell_angstrom": [10.5, 10.5, 29.0], "elements": "O Si O O O Si Si Si Si O O Si O O O O Si O O O O O O Si O Si O O O O O Si O O O O Si O O Si O O Si O Si Si O O O Si Si Si Si O Si Si O Si O O O Si Si O O O O O O O O O O Hf O O O Hf Hf Hf O O O Hf O O O O Hf Hf Hf Hf O Hf Hf O O O O O Hf Hf O O O Hf Hf Hf O O O O O O O Hf O O O O O O O Hf O O Hf Hf Hf O O Hf O O O O Hf O O O O O O Hf Ti O O Ti O O O Ti O O O Sm O O O Sm Sm Sm Ti O O O", "tags": "1001110111111100000110001101011101111010101110000101000111010000011100012222111221212111111121221122212122212222111211122112121221112211221122121111111111111111111111", "positions_angstrom": [[4.343, 1.419, 11.467], [4.524, 10.298, 5.75], [1.972, 4.996, 6.296], [3.167, 0.119, 9.467], [9.748, 6.516, 10.343], [5.179, 2.161, 12.639], [3.104, 3.962, 6.866], [10.357, 5.164, 11.086], [5.946, 9.094, 11.151], [4.823, 9.061, 12.26], [4.49, 5.994, 19.345], [0.996, 9.49, 11.567], [2.605, 2.616, 10.019], [7.46, 2.717, 10.026], [4.598, 0.019, 7.388], [3.506, 0.895, 5.086], [0.924, 6.164, 6.761], [7.426, 4.479, 6.143], [9.435, 8.549, 8.46], [4.282, 3.523, 12.988], [6.78, 7.718, 10.993], [1.912, 10.171, 6.691], [0.801, 6.593, 8.33], [9.848, 1.529, 6.094], [8.763, 3.682, 14.31], [6.831, 6.291, 11.664], [3.828, 8.836, 5.526], [7.145, 10.144, 11.572], [4.62, 3.964, 6.199], [1.98, 3.544, 15.025], [3.257, 5.664, 13.665], [-0.031, 7.587, 9.33], [3.237, 8.404, 8.044], [6.714, 2.842, 12.445], [3.4, 5.007, 10.92], [5.345, 1.18, 13.884], [2.941, 1.174, 10.631], [7.57, 10.186, 7.343], [7.871, 6.233, 12.896], [2.565, 8.672, 6.57], [9.888, 9.659, 11.918], [9.697, 3.078, 6.501], [8.112, 2.83, 11.507], [5.428, 5.851, 12.362], [4.039, 5.057, 12.377], [2.15, 1.126, 5.97], [9.974, 0.565, 7.407], [9.91, 5.659, 6.377], [6.497, 2.114, 6.73], [2.547, 4.21, 9.777], [7.138, 0.727, 6.16], [8.684, 0.047, 11.295], [8.919, 4.444, 6.849], [8.658, 4.427, 8.467], [4.135, 9.626, 8.673], [7.333, 4.179, 9.335], [5.382, 9.296, 9.624], [2.35, 2.057, 15.665], [6.092, 4.233, 8.345], [1.694, 0.486, 11.43], [2.488, 2.455, 6.865], [8.942, 10.105, 8.225], [6.124, 3.7, 6.802], [1.508, 7.546, 6.087], [8.492, 1.073, 5.315], [7.066, 5.245, 10.482], [8.848, 0.225, 9.704], [0.956, 8.577, 10.194], [3.309, 4.565, 8.331], [6.03, 0.002, 5.214], [0.724, 1.404, 5.237], [0.988, 4.563, 10.048], [3.012, 2.22, 22.165], [4.762, 3.337, 22.447], [10.015, 4.747, 21.965], [4.755, 4.708, 23.916], [2.952, 3.256, 18.538], [4.727, 2.074, 18.171], [6.573, 9.818, 19.859], [6.515, 0.754, 23.556], [6.513, 9.997, 21.974], [1.151, 8.672, 20.355], [1.261, 9.958, 23.928], [6.346, 4.697, 19.706], [6.51, 7.471, 22.157], [4.748, 8.956, 20.404], [0.95, 6.247, 16.335], [2.462, 0.8, 14.731], [4.678, 7.258, 17.642], [2.915, 9.58, 19.764], [3.018, 4.757, 19.879], [3.977, 4.356, 15.205], [3.0, 4.748, 21.965], [7.974, 2.066, 18.559], [8.266, 3.336, 22.449], [8.259, 4.71, 23.916], [3.708, 0.457, 18.543], [4.777, 3.56, 20.323], [8.268, 9.958, 23.926], [4.763, 9.958, 23.929], [4.76, 8.588, 22.456], [1.124, 2.219, 18.838], [3.009, 9.996, 21.972], [6.012, 4.157, 15.01], [10.015, 2.221, 22.167], [3.006, 5.999, 23.55], [1.263, 3.338, 22.453], [-0.385, 9.921, 19.77], [10.014, 9.998, 21.968], [10.008, 7.472, 22.16], [4.766, 1.901, 23.976], [1.255, 7.151, 23.98], [8.066, 3.589, 20.156], [4.085, 5.756, 16.49], [9.748, 1.422, 19.359], [3.014, 0.751, 23.556], [6.323, 3.464, 18.172], [9.111, 6.211, 19.206], [1.459, 0.548, 19.835], [1.265, 1.9, 23.983], [4.76, 7.148, 23.978], [0.462, 5.569, 12.497], [6.005, 1.105, 16.755], [6.507, 6.001, 23.545], [1.169, 1.906, 16.802], [6.505, 4.747, 21.961], [7.62, 5.17, 14.529], [8.26, 8.589, 22.452], [10.014, 0.75, 23.556], [0.031, 8.523, 15.346], [8.176, -0.121, 15.394], [6.634, 9.721, 16.66], [6.516, 2.222, 22.162], [8.256, 7.151, 23.977], [1.35, 5.908, 19.634], [6.226, 1.225, 19.478], [1.258, 8.589, 22.453], [3.008, 7.472, 22.166], [8.052, -0.064, 18.226], [1.237, 3.508, 20.421], [1.259, 4.709, 23.927], [8.264, 1.901, 23.983], [8.345, 8.948, 20.35], [10.008, 6.003, 23.55], [8.264, 6.588, 17.677], [8.228, 8.216, 16.818], [8.637, 2.487, 16.751], [-0.131, 4.981, 19.871], [2.923, 8.134, 18.185], [8.865, 1.502, 12.014], [8.658, 5.614, 16.17], [1.468, 7.887, 16.834], [-0.113, 3.904, 18.356], [1.79, 8.761, 12.766], [3.848, 2.539, 16.245], [1.278, 6.936, 13.95], [5.232, 8.565, 15.859], [9.2, 4.021, 11.396], [2.575, 8.205, 15.509], [-0.144, 3.927, 16.085], [7.308, 1.96, 14.956], [3.815, 9.639, 14.137], [9.517, 9.48, 16.363], [6.003, 8.712, 18.287], [6.606, 6.145, 18.097], [0.206, 9.238, 17.831]]}, "notes_on_the_results": {"known_limit": "Where our DFT code holds a lanthanide's 4f shell in the core, it uses pslibrary's PAW files with an added f projector. That projector was set by agreement with VASP, so a repeat in VASP isn't wholly independent. "}, "run_times": ["melt and quench of 2 cells with the learned potential PET-MAD, 64 runs (166 atoms): 2,433 to 7,972 s each on 4 vCPUs (AMD EPYC, Intel Xeon).", "r²SCAN relaxation in our DFT code, 128 runs (166 atoms): 126 to 1,040 s each on 16 vCPUs (AMD EPYC, Intel Xeon).", "HSE06 single point in our DFT code, 4 runs (166 atoms): 474 to 921 s each on 16 vCPUs (AMD EPYC)."]}